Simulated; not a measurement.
{"formula": "CdMn2SnO6", "space_group": "R3", "property": "Bader charges", "method": {"name": "r²SCAN+U (U = 1.7 eV on Mn), with Bader's analysis of the density", "program": "our DFT code", "known_error": "In our tests on over 100 crystals, our DFT code's and VASP's mean charges of an element differed by 0.01 e in the median, and by about 0.3 e at most, in perchlorates, where our DFT code's match a calculation with all the electrons."}, "notes": ["Sites are numbered by element in the order of the structure's list, and are given only where an element's atoms differ by 0.05 e or more.", "A Bader charge is not an oxidation state: in a salt it's usually smaller, and in an alloy it also counts how the atoms share the space.", "Our own script averages the atoms' charges, and gives any maximum of the density on a bond between two like atoms of a non-metal or metalloid to those atoms.", "The values leave out spin–orbit coupling.", "The remaining notes are on the crystal's structure and ground state.", "In our tests on oxides, the gap in r²SCAN with a U missed measured ones by 0.5 eV on average, and was about as often too wide as too narrow.", "r²SCAN+U can choose the wrong magnetic order, or give one to a crystal that really has none."], "values": {"mean_charges_e": {"Cd": 1.34, "Mn": 1.79, "Sn": 2.52, "O": -1.24}, "charges_of_unlike_sites_e": {"Mn1": 1.97, "Mn2": 1.61}, "mean_basin_volumes_Å3": {"Cd": 14.1, "Mn": 8.2, "Sn": 10.4, "O": 12.4}}, "structure": {"cell": {"a": 5.258, "c": 14.441}, "sites": [["Cd", "3a", 0, 0, 0], ["Mn", "3a", 0, 0, 0.2138], ["Mn", "3a", 0, 0, 0.7282], ["Sn", "3a", 0, 0, 0.5215], ["O", "9b", 0.0371, 0.366, 0.7972], ["O", "9b", 0.0666, 0.7292, 0.284]], "relaxed_in": "r²SCAN+U (U = 1.7 eV on Mn)", "starting_structure": "a calculated one from the Alexandria database"}, "ground_state": {"method": "r²SCAN+U", "program": "our DFT code", "energy_above_hull_meV_per_atom": 50, "magnetic_order": "ferromagnetic"}, "run_times": {"this_property": ["Our DFT code, r²SCAN+U single point with Bader charges (10 atoms, 8×8×8 k-mesh, spin-polarised): 37 s on 16 vCPUs (Intel Xeon)."]}}